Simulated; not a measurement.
{"formula": "Sc5Zn2Te", "space_group": "I4/mcm", "property": "orbital make-up of the electronic states", "method": {"name": "r²SCAN, with Löwdin's projections of the states", "program": "our DFT code", "known_error": "In our tests on 61 crystals, our DFT code and VASP agreed within 0.05 eV on a centre and 1 point on a share nine times in ten, but another choice of orbitals often changes a share by 10 to 60% of itself, and typically moves a centre by 0.1 eV, or by 0.3 for an early metal's d and 0.7 for a metal's p."}, "notes": ["Our DFT code projects the states on free atoms' orbitals, made orthogonal by Löwdin's method, and our own script averages over energy, so counts and shares are approximate.", "A shell's centre is the mean energy of the middle 80% of its filled states, over all its element's atoms, and its marks are the means around their 10% and 90% points. Its count includes its share of the bonds, so a formally empty shell has one too.", "In our tests against measurement (in arXiv:1505.05245 and arXiv:2007.11150), r²SCAN put the d states of Zn and Cd 1.6 to 3.2 eV too high.", "Energies are from the Fermi level, and states are counted down to −17 eV. A shell may have gaps between its marks, so its centre is a mean and needn't be a level. Weight in a distant band can pull a mark far out, and the centre too.", "Densities of states are of both spins, and are converged to about 5%, except beside narrow peaks and in dips. Those at the Fermi level are averaged over about 0.1 eV, so beside a steep edge they take in its tail.", "The rest of the states lies in shells that aren't named, such as most elements' outer s, or in no orbital, as between the atoms. Most metals' empty p shells aren't projected on, so their neighbours' counts and shares take in part of that weight.", "The d shell of Sc is wide enough to take in part of the neighbours' states, so its weight in the filled states and at the Fermi level can be too high.", "These states are calculated without spin–orbit coupling, which would split Te 5p."], "caution": "The crystal's structure or ground state is in some doubt; see the notes after the results.", "values": {"filled_shells": {"Sc 3d": {"electrons_per_atom": 2.0, "centre_eV": -1.44, "lower_mark_eV": -4.8, "upper_mark_eV": -0.2}, "Zn 3d": {"electrons_per_atom": 9.9, "centre_eV": -7.27, "lower_mark_eV": -7.4, "upper_mark_eV": -7.2}, "Te 5s": {"electrons_per_atom": 1.7, "centre_eV": -12.96, "lower_mark_eV": -13.1, "upper_mark_eV": -11.2}, "Te 5p": {"electrons_per_atom": 4.6, "centre_eV": -4.8, "lower_mark_eV": -5.8, "upper_mark_eV": -3.1}}, "states_at_the_fermi_level_per_eV_per_atom": 0.59, "mean_states_per_eV_per_atom_in_ranges_from_the_fermi_level": {"−1.5 to 0 eV": 0.77, "−0.3 to 0 eV": 0.68, "0 to 0.3 eV": 0.74, "0 to 1.5 eV": 1.02}, "shares_at_the_fermi_level_percent": {"Sc 3d": 84, "Zn 3d": 1, "Te 5p": 1, "the rest": 14}, "states_at_the_fermi_level_per_eV_per_atom_of_its_element": {"Sc 3d": 0.8, "Zn 3d": 0.016, "Te 5s": 0.005, "Te 5p": 0.031}}, "structure": {"cell": {"a": 7.576, "c": 11.838}, "sites": [["Sc", "4c", 0, 0, 0], ["Sc", "16l", 0.1542, 0.6542, 0.1431], ["Zn", "8h", 0.3608, 0.8608, 0], ["Te", "4a", 0, 0, 0.25]], "relaxed_in": "r²SCAN", "starting_structure": "a calculated one from the Alexandria database"}, "ground_state": {"method": "r²SCAN", "program": "our DFT code", "energy_above_hull_meV_per_atom": 23, "magnetic_order": "ferromagnetic"}, "notes_on_the_results": {"notes": ["Within 1.5 eV of the Fermi level the density of states, per eV and atom and averaged over about 0.1 eV, is highest (1.53) at +0.50 eV. It stays above half of that from +0.18 to +1.23 eV. Within 1.5 eV of the Fermi level it is lowest (0.46) at −1.35 eV.", "The remaining notes are on the crystal's structure and ground state.", "DFT often gives a metal weak moments that the real one lacks, so this one's may not be real."]}, "run_times": {"this_property": ["Our DFT code, r²SCAN single point with density of states (16 atoms, 6×6×6 k-mesh, 11×11×11 k-mesh for the density of states, spin-polarised): 80 s on 16 vCPUs (AMD EPYC)."]}}